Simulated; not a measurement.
{"formula": "LaAc3Al4O12", "space_group": "R-3m", "property": "relaxed structure and formation energy", "method": {"name": "r²SCAN", "program": "dft", "known_error": "On oxides and halides in our tests, it missed measured formation enthalpies by 0.07 eV per atom and volumes by 1% on average."}, "notes": ["A learned potential took the relaxation's first steps, and DFT finished it. No distortion of lower symmetry was looked for, except any that an order of spins or orbitals brings, so the crystal may be unstable against one.", "The values with spin–orbit coupling rest on a further run, with no atom moved. All the others leave it out.", "The hull is built from a list of measured and predicted phases of these elements, in the same method. Most of those were relaxed by a learned potential and then loosely by DFT, which in a few left the potential's cell as it was.", "A label such as Al1 counts that element's sites, in the structure's order.", "The formation energy is relative to double hcp La, fcc Al, fcc Ac and O₂ molecules.", "Our list of phases has no other structure of this formula, so none was compared.", "Actinium has no stable isotope, so this crystal is radioactive.", "The gap in r²SCAN is typically 20 to 30% too narrow, by our tests.", "With spin–orbit coupling a gap in r²SCAN is usually too narrow, so it needn't be nearer the real one than the gap without."], "caution": "Some of these results are doubtful; see the notes after them.", "structure": {"cell": {"a": 5.437, "c": 26.627}, "sites": [["La", "3a", 0, 0, 0], ["Al", "6c", 0, 0, 0.1246], ["Al", "6c", 0, 0, 0.3746], ["Ac", "3b", 0, 0, 0.5], ["Ac", "6c", 0, 0, 0.2505], ["O", "9d", 0.5, 0, 0.5], ["O", "9e", 0.5, 0, 0], ["O", "18h", 0.1657, 0.8343, 0.0825]], "relaxed_in": "r²SCAN", "before_relaxation": {"source": "a guess, made by putting other elements into another crystal's structure, and relaxing or resizing it with learned potentials", "space_group": "R-3m", "cell": {"a": 5.437, "c": 26.606}, "sites": [["La", "3a", 0, 0, 0], ["Al", "6c", 0, 0, 0.1244], ["Al", "6c", 0, 0, 0.3744], ["Ac", "3b", 0, 0, 0.5], ["Ac", "6c", 0, 0, 0.2504], ["O", "9d", 0.5, 0, 0.5], ["O", "9e", 0.5, 0, 0], ["O", "18h", 0.1656, 0.8344, 0.0826]]}}, "values": {"formation_energy_eV_per_atom": -3.599, "energy_above_hull_meV_per_atom": 4, "cohesive_energy_eV_per_atom": 6.75, "band_gap_eV": 4.5, "density_g_per_cm3": 8.18, "volume_Å3_per_atom": 11.36, "magnetic_order": "none", "formation_energy_with_spin_orbit_eV_per_atom": -3.595, "band_gap_with_spin_orbit_eV": 4.36, "dimensions_of_bonding": 3, "is_polar": false, "nearest_neighbours_Å": {"Al–O": 1.92, "La–O": 2.69, "Ac–O": 2.71}, "neighbours": {"La": "12 O (6 at 2.69 and 6 at 2.72 Å) [LaO₁₂ cuboctahedron]", "Al1 and Al2": "6 O at 1.92 to 1.93 Å [AlO₆ octahedron]", "Ac1 and Ac2": "12 O at 2.71 to 2.74 Å [AcO₁₂ cuboctahedron]", "O1": "2 Al at 1.93 Å (180° apart) and 4 Ac (2 at 2.72 and 2 at 2.73 Å)", "O2": "2 Al at 1.92 Å (180° apart), 2 Ac at 2.71 Å and 2 La at 2.72 Å", "O3": "2 Al at 1.92 Å (179° apart), 1 La at 2.69 Å and 3 Ac (2 at 2.72 and 1 at 2.74 Å)"}, "shortest_distances_of_other_pairs_Å": {"Al–Ac": 3.3, "La–Al": 3.32, "Al–Al": 3.83, "La–Ac": 3.84, "Ac–Ac": 3.85}, "lowest_mixture_of_other_formulas": [{"formula": "AcAlO3", "space_group": "Pm-3m", "share_of_atoms": 0.75, "formation_energy_eV_per_atom": -3.597, "structure_is_from": "the Materials Project"}, {"formula": "LaAlO3", "space_group": "R-3c", "share_of_atoms": 0.25, "formation_energy_eV_per_atom": -3.617, "structure_is_from": "the Materials Project"}], "energy_above_that_mixture_meV_per_atom": 4}, "notes_on_the_results": {"notes": ["Through its 12 O, La shares faces with 8 Al and 6 Ac, and corners with 6 La and 6 Ac. Through its 6 O, Al1 shares faces with 1 La and 7 Ac, and corners with 6 Al (Al–O–Al 179 to 180°). Through its 6 O, Al2 shares faces with 3 La and 5 Ac, and corners with 6 Al (Al–O–Al 179 to 180°). Through its 12 O, Ac1 shares faces with 8 Al and 6 Ac, and corners with 6 La and 6 Ac. Through its 12 O, Ac2 shares faces with 3 La, 8 Al and 3 Ac, and corners with 12 Ac.", "The relaxed crystal is itself among the listed phases, one built by analogy with a form of LaPr₃Al₄O₁₂.", "No moments survive from a start with parallel spins.", "Whether the band gap is direct is left open, since the calculated cell is nearly 4 copies of a smaller one, whose bands it folds together."]}, "run_times": {"relaxation_and_ground_state": ["The learned potential PET-MAD, first guess at the structure, which DFT may not use (20 atoms): 11 s on 4 vCPUs (AMD EPYC).", "r²SCAN single point, 3 runs (20 atoms): from 18 s (32 k-points) to 36 s (49 k-points, spin-polarised) on 4 vCPUs (Intel Xeon), summing to 86 s.", "r²SCAN relaxation (20 atoms, 49 k-points, 7 steps): 1.7 min on 4 vCPUs (Intel Xeon).", "r²SCAN single point with band energies, 2 runs (20 atoms, 49 k-points): 17 s (bands at 22 k-points) and 41 s (bands at 35 k-points) on 4 vCPUs (Intel Xeon).", "r²SCAN+SOC single point with band energies, 2 runs (20 atoms, 32 k-points): 23 s (bands at 10 k-points) and 2.7 min (with a search for the band edges over many further k-points) on 16 vCPUs.", "Together these used 66 vCPU-minutes."]}}